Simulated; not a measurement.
{"formula": "V2O3F3", "space_group": "P1", "property": "relaxed structure and formation energy", "method": {"name": "r²SCAN+U (U = 1 eV on V)", "program": "dft", "known_error": "On oxides and halides with a U in our tests, it missed measured formation enthalpies by 0.03 eV per atom and volumes by 1% on average. Its competing phases and elements may have used any of our builds. Put on one zero, their energies agreed within 0.13 meV per atom in nine of ten, but about one magnetic run in fifty ended in another state."}, "notes": ["The hull is built from a list of measured and predicted phases of these elements, in the same method. Most of those were relaxed by a learned potential and then loosely by DFT, which in a few left the potential's cell as it was.", "The energies of the metals with a U, and of O₂, F₂ and Cl₂, each have a shift that is fitted to measured formation enthalpies.", "In our tests on fluorides of Cr and Co, the method favoured the metal's higher valence by about 0.2 eV per metal atom, which bears on the energy above the hull.", "A label such as V1 counts that element's sites, in the structure's order.", "The formation energy is relative to V's fitted energy, O₂'s fitted energy and F₂'s fitted energy.", "Its gap is called direct or indirect in the zone of the magnetic cell, which is twice as large as the crystal's primitive cell and folds its bands.", "In our tests on six oxides and oxyhalides of Ti or V with one d electron, the gap in r²SCAN with a U was 0.1 to 0.7 eV too narrow in three, but about 0.8 too wide in the three whose measured gaps are only 0.1 to 0.2 eV.", "r²SCAN+U can choose the wrong magnetic order, or give one to a crystal that really has none.", "A U can give moments to a compound with one d electron that really has none, as it does the metal SrVO₃, and VO₂, whose ions really pair."], "caution": "Some of these results are doubtful; see the notes after them.", "structure": {"cell": {"a": 5.133, "b": 5.17, "c": 12.953, "alpha": 90.33, "beta": 90.2, "gamma": 119.96}, "sites": [["V", "1a", 0, 0, 0], ["V", "1a", 0.0065, 0.8999, 0.4984], ["V", "1a", 0.2924, 0.5906, 0.6734], ["V", "1a", 0.3616, 0.6628, 0.1637], ["V", "1a", 0.6423, 0.2854, 0.8253], ["V", "1a", 0.6755, 0.2531, 0.3392], ["O", "1a", 0.2198, 0.8467, 0.5809], ["O", "1a", 0.2235, 0.2573, 0.0813], ["O", "1a", 0.4071, 0.9289, 0.2448], ["O", "1a", 0.4391, 0.3617, 0.7454], ["O", "1a", 0.6552, 0.8348, 0.0861], ["O", "1a", 0.7509, 0.0492, 0.413], ["O", "1a", 0.8913, 0.1746, 0.9214], ["O", "1a", 0.9014, 0.623, 0.4142], ["O", "1a", 1.0142, 0.514, 0.7522], ["F", "1a", 0.0748, 0.2716, 0.5773], ["F", "1a", 0.0837, 0.6829, 0.078], ["F", "1a", 0.3085, 0.0083, 0.9136], ["F", "1a", 0.3185, 0.1939, 0.4172], ["F", "1a", 0.5383, 0.5032, 0.2496], ["F", "1a", 0.5931, 0.9378, 0.748], ["F", "1a", 0.654, 0.7045, 0.577], ["F", "1a", 0.7375, 0.5958, 0.9213], ["F", "1a", 0.9799, 0.3628, 0.2393]], "relaxed_in": "r²SCAN+U (U = 1 eV on V)", "before_relaxation": {"source": "a calculated one from the Materials Project", "space_group": "P1", "cell": {"a": 5.11, "b": 5.132, "c": 12.914, "alpha": 90.13, "beta": 90.27, "gamma": 119.78}, "sites": [["V", "1a", 0, 0, 0], ["V", "1a", 0.0004, 0.8901, 0.4999], ["V", "1a", 0.293, 0.5757, 0.6743], ["V", "1a", 0.3578, 0.6606, 0.1642], ["V", "1a", 0.6571, 0.2931, 0.8253], ["V", "1a", 0.6758, 0.2502, 0.3414], ["O", "1a", 0.2183, 0.8316, 0.5824], ["O", "1a", 0.2281, 0.2633, 0.0811], ["O", "1a", 0.3986, 0.9283, 0.2467], ["O", "1a", 0.4138, 0.3614, 0.7492], ["O", "1a", 0.6558, 0.842, 0.0868], ["O", "1a", 0.7458, 0.03, 0.4127], ["O", "1a", 0.8846, 0.1785, 0.921], ["O", "1a", 0.8952, 0.6011, 0.4136], ["O", "1a", 0.9832, 0.5, 0.7502], ["F", "1a", 0.0586, 0.2516, 0.5806], ["F", "1a", 0.0758, 0.682, 0.0776], ["F", "1a", 0.3008, 0.0041, 0.9126], ["F", "1a", 0.3174, 0.1867, 0.4174], ["F", "1a", 0.5383, 0.5034, 0.2506], ["F", "1a", 0.5739, 0.9333, 0.748], ["F", "1a", 0.643, 0.677, 0.5783], ["F", "1a", 0.7266, 0.5985, 0.9202], ["F", "1a", 0.9735, 0.3531, 0.2392]]}}, "values": {"formation_energy_eV_per_atom": -2.664, "energy_above_hull_meV_per_atom": 13, "band_gap_eV": 1.04, "gap_is_direct": true, "least_direct_gap_eV": 1.04, "density_g_per_cm3": 3.46, "volume_Å3_per_atom": 12.41, "magnetic_order": "antiferromagnetic", "kind_of_order_is_decided_in_this_method": true, "net_moment_μB_per_formula_unit": 0.0, "dimensions_of_bonding": 3, "is_polar": true, "nearest_neighbours_Å": {"V–O": 1.61, "V–F": 1.85}, "neighbours": {"V1": "3 O (2 at 1.63 and 1 at 1.90 Å, the nearest two 104° apart) and 3 F (1 at 1.93, 1 at 2.09 and 1 at 2.15 Å) [VO₃F₃ octahedron, uneven bonds, angles 75 to 104°]", "V2 and V4": "3 O (2 at 1.65 to 1.66 and 1 at 2.13 Å) and 3 F at 1.85 to 2.05 Å [VO₃F₃ octahedron, uneven bonds, angles 76 to 104°]", "V3 and V6": "3 O (1 at 1.61 to 1.64 and 2 at 1.92 to 1.96 Å) and 3 F at 1.89 to 2.11 Å [VO₃F₃ octahedron, uneven bonds, angles 79 to 100°]", "V5": "3 O (1 at 1.65, 1 at 1.93 and 1 at 2.06 Å) and 3 F (1 at 1.88, 1 at 1.95 and 1 at 1.97 Å) [VO₃F₃ octahedron, uneven bonds, angles 82 to 98°]", "O1, O2, O3, O4, O6, O7, O8 and O9": "2 V (1 at 1.61 to 1.65 and 1 at 1.92 to 2.13 Å) (148 to 164° apart)", "O5": "2 V at 1.66 and 1.90 Å (174° apart)", "F1, F3, F4, F6, F8 and F9": "2 V at 1.88 to 2.09 Å (139 to 158° apart)", "F2": "2 V at 1.85 and 2.15 Å (141° apart)", "F5": "2 V at 1.87 and 2.11 Å (170° apart)", "F7": "2 V at 1.88 and 2.07 Å (166° apart)"}, "shortest_distances_of_other_pairs_Å": {"V–V": 3.47}, "lowest_mixture_of_other_formulas": [{"formula": "VOF2", "space_group": "Cc", "share_of_atoms": 0.5, "formation_energy_eV_per_atom": -2.88, "structure_is_from": "our own calculations"}, {"formula": "V2O3F4", "space_group": "C2/c", "share_of_atoms": 0.281, "formation_energy_eV_per_atom": -2.61, "structure_is_from": "our own calculations"}, {"formula": "V2O5", "space_group": "P4/n", "share_of_atoms": 0.219, "formation_energy_eV_per_atom": -2.296, "structure_is_from": "our own calculations"}], "energy_above_that_mixture_meV_per_atom": 13}, "notes_on_the_results": {"notes": ["DFT reaches this structure both by itself and after a learned potential has taken the relaxation's first steps. No distortion of lower symmetry was looked for, except any that an order of spins or orbitals brings, so the crystal may be unstable against one.", "Through its 3 O and 3 F, each V shares corners with 6 V (V–O/F–V 139 to 174°).", "The V₂O₅ in the mixture lies 11 meV per atom below a measured form, which is in space group Pmmn (COD 2020756).", "Another structure of this formula, one built by analogy in space group P-1, is large and not calculated here, and lies about 7 meV per atom below the crystal by learned potentials' estimate. The estimate rests on a structure that a learned potential relaxed, and DFT didn't.", "Occupations of the d shells' natural orbitals, out of 1 for each spin, with U = 1 eV on V: V1, 0.37, 0.34, 0.31, 0.29, 0.26 in both spins; V2, majority 0.41, 0.37, 0.34, 0.29, 0.27 and minority 0.36, 0.31, 0.27, 0.26, 0.22; V3, majority 0.94, 0.35, 0.31, 0.28, 0.23 and minority 0.29, 0.22, 0.20, 0.19, 0.09; V4, majority 0.38, 0.34, 0.30, 0.29, 0.26 and minority 0.36, 0.33, 0.29, 0.28, 0.25. Other sites are left out.", "The electrons with a U may settle in several states, and this is the lowest that a search found in this cell."]}, "run_times": {"relaxation_and_ground_state": ["The learned potential PET-OMat, first guess at the structure, which DFT may not use (24 atoms): 19 s on 4 vCPUs (AMD EPYC).", "r²SCAN+U single point, 53 runs: from 11 s (24 atoms, 72 k-points, light settings) to 3.0 min (48 atoms, 96 k-points, spin-polarised) on 16 vCPUs (AMD EPYC), summing to 40 min.", "r²SCAN+U search for the lowest filling of the orbitals, 2 runs (24 atoms, spin-polarised, light settings): 29 s (9 k-points) and 80 s (12 k-points) on 4 vCPUs (AMD EPYC).", "r²SCAN+U search for the lowest filling of the orbitals (48 atoms, 6 k-points, spin-polarised, light settings): 29 s on 16 vCPUs (AMD EPYC).", "r²SCAN+U relaxation, 5 runs: from 52 s (24 atoms, 140 k-points, 5 steps) to 94 s (24 atoms, 72 k-points, 20 steps) on 16 vCPUs (AMD EPYC), summing to 5.8 min.", "r²SCAN+U single point with band energies, 3 runs (48 atoms, 96 k-points, spin-polarised): from 2.3 min (bands at 15 k-points) to 4.9 min (bands at 81 k-points) on 16 vCPUs (AMD EPYC), summing to 10 min.", "Together these used 15 vCPU-hours."]}}